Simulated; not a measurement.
{"material": "β-Al₁.₅Ga₀.₅O₃/β-Al₁.₂₅In₀.₅Ga₀.₂₅O₃ on β-Al₀.₇₅Ga₁.₂₅O₃(001)", "family": "junctions of β-Ga₂O₃'s alloys", "design": {"substrate": "beta-Al0.75Ga1.25O3", "face": "001", "first": "beta-Al1.5Ga0.5O3", "second": "beta-Al1.25In0.5Ga0.25O3"}, "junction": "β-Al₁.₅Ga₀.₅O₃/β-Al₁.₂₅In₀.₅Ga₀.₂₅O₃ on β-Al₀.₇₅Ga₁.₂₅O₃(001)", "structure": "β-gallia", "substrate": "β-Al₀.₇₅Ga₁.₂₅O₃", "face": "(001)", "method": {"program": "dft", "version": "0.2.0 for most permittivities and relaxations of superlattices", "settings": "PAW at 520 eV. Each layer is relaxed in r²SCAN as a strained bulk crystal. Its band edges are those of a dielectric-dependent hybrid, which is PBE0 with its share of exact exchange set once to the inverse of the layer's electronic permittivity in r²SCAN. r²SCAN adds the shifts from a finer k-mesh and from spin–orbit coupling. The potentials at the atoms of an r²SCAN superlattice line up the two layers, whose middles are held while the interfaces relax, and the barriers are the mean of its two interfaces'."}, "check_against_measurements": {"summary": "The barrier for electrons was compared with 10 measured junctions of β-(Al,Ga)₂O₃ on β-Ga₂O₃ (Bhuiyan et al., 2020, 2021 and 2023; Wakabayashi et al., 2018), each a valence offset from photoemission plus measured gaps, with up to 52% Al, which was rounded to eighths. Its mean error was 0.07 eV in a value and 0.12 eV in a change between two junctions, but nine of the ten come from one laboratory and are uncertain by 0.15 to 0.2 eV, and four are on (100), which isn't offered here since its calculated value depends by up to 0.2 eV on where the alloy's cell is cut. The barrier for holes, on which the type of alignment rests, failed its check, and the face's effect, alloys with In or more Al, other substrates and the gaps are unchecked.", "properties": {"barrier for electrons": {"bar": "met", "least_change_taken_as_resolved": "0.2 eV"}}, "failed": {"barrier for holes": "an error in a change of 0.133 eV, against a bar of 0.06 and 0.125 for predicting no change"}}, "warnings": "An alloy is one small ordered cell, the interfaces are undoped, and the atoms don't vibrate. Whether a layer could be grown, or would relax its strain, separate or take another structure, is untested.", "definitions": "The barrier for electrons is the second layer's conduction edge less the first's, and that for holes is the first's valence edge less the second's. Of the four methods, the last is the result, and the only one that the check against measurements speaks of. The substrate only sets the lattice in the plane. Strain is positive under tension, against a lattice that in an alloy is interpolated linearly between calculated ones.", "barriers_from_the_first_layer_into_the_second_eV": {"r²SCAN": {"electrons": -0.829, "holes": -0.146}, "HSE06": {"electrons": -0.856, "holes": -0.187}, "dielectric-dependent hybrid": {"electrons": -0.929, "holes": -0.302}, "that hybrid with spin–orbit coupling": {"electrons": -0.929, "holes": -0.301}}, "calculated_alignment": "straddling (type I)", "layers": [{"material": "β-Al₁.₅Ga₀.₅O₃", "is_an_ordered_model_of_an_alloy": true, "strains_along_the_cell_vectors_in_the_plane_percent": [1.4, 1.67], "principal_strains_in_the_plane_percent": [1.4, 1.67], "strain_along_the_growth_percent": -0.86, "mean_bonds_A": {"Al–O": 1.944, "Al–O in tetrahedra": 1.78, "Ga–O in tetrahedra": 1.847}, "electronic_permittivity_r2scan": 3.17, "share_of_exact_exchange": 0.315, "orbitals_of_the_edges_r2scan": {"valence": {"O 2p": 0.98, "Al 3p": 0.01}, "conduction": {"O 2s": 0.299, "O 2p": 0.083, "Al 3s": 0.267, "Al 3p": 0.015, "Ga 4s": 0.335}}, "gap_eV": {"r²SCAN": 4.273, "HSE06": 5.401, "dielectric-dependent hybrid": 6.831, "that hybrid with spin–orbit coupling": 6.831}, "structure_before_relaxing_A": {"symbols": ["O", "O", "O", "O", "O", "O", "O", "O", "O", "O", "O", "O", "Al", "Al", "Al", "Al", "Al", "Ga", "Al", "Ga"], "cell": [[12.086, 0.0, 0.0], [0.0, 2.991, 0.0], [-1.357466, 0.0, 5.448954]], "positions": [[1.844869, 0.0, 0.599385], [7.887869, 1.4955, 0.599385], [5.645787, 0.0, 1.400381], [11.688787, 1.4955, 1.400381], [9.401909, 0.0, 2.381193], [3.358909, 1.4955, 2.381193], [1.326625, 0.0, 3.067761], [7.369625, 1.4955, 3.067761], [5.082747, 0.0, 4.048573], [-0.960253, 1.4955, 4.048573], [8.883665, 0.0, 4.849569], [2.840665, 1.4955, 4.849569], [7.550516, 0.0, 1.710972], [1.507516, 1.4955, 1.710972], [3.178018, 0.0, 3.737983], [9.221018, 1.4955, 3.737983], [10.71998, 0.0, 1.117036], [4.67698, 1.4955, 1.117036], [0.008555, 0.0, 4.331919], [6.051555, 1.4955, 4.331919]]}, "structure_after_relaxing_A": {"symbols": ["O", "O", "O", "O", "O", "O", "O", "O", "O", "O", "O", "O", "Al", "Al", "Al", "Al", "Al", "Ga", "Al", "Ga"], "cell": [[12.086, 0.0, 0.0], [0.0, 2.991, 0.0], [-1.40108, 0.0, 5.451554]], "positions": [[1.719685, -0.0, 0.593636], [7.866625, 1.4955, 0.626376], [5.71832, -0.0, 1.434196], [11.655833, 1.4955, 1.407051], [9.413215, 0.0, 2.354946], [3.263299, 1.4955, 2.364561], [1.271705, -0.0, 3.096608], [7.421621, 1.4955, 3.086993], [4.9666, 0.0, 4.017358], [-0.970913, 1.4955, 4.044503], [8.965235, -0.0, 4.857918], [2.818295, 1.4955, 4.825178], [7.574463, 0.0, 1.736188], [1.429819, 1.4955, 1.710474], [3.110457, -0.0, 3.715366], [9.255101, 1.4955, 3.74108], [10.740918, -0.0, 1.126774], [4.684385, 1.4955, 1.13919], [-0.055998, 0.0, 4.32478], [6.000535, 1.4955, 4.312364]]}}, {"material": "β-Al₁.₂₅In₀.₅Ga₀.₂₅O₃", "is_an_ordered_model_of_an_alloy": true, "strains_along_the_cell_vectors_in_the_plane_percent": [-2.05, -2.0], "principal_strains_in_the_plane_percent": [-2.05, -2.0], "strain_along_the_growth_percent": 1.86, "mean_bonds_A": {"In–O": 2.123, "Al–O": 1.954, "Al–O in tetrahedra": 1.774, "Ga–O in tetrahedra": 1.814}, "electronic_permittivity_r2scan": 3.33, "share_of_exact_exchange": 0.301, "orbitals_of_the_edges_r2scan": {"valence": {"O 2s": 0.006, "O 2p": 0.97, "Al 3p": 0.017}, "conduction": {"O 2s": 0.273, "O 2p": 0.123, "In 5s": 0.273, "In 5p": 0.024, "Al 3s": 0.163, "Al 3p": 0.009, "Ga 4s": 0.136}}, "gap_eV": {"r²SCAN": 3.298, "HSE06": 4.358, "dielectric-dependent hybrid": 5.6, "that hybrid with spin–orbit coupling": 5.601}, "structure_before_relaxing_A": {"symbols": ["O", "O", "O", "O", "O", "O", "O", "O", "O", "O", "O", "O", "In", "Al", "In", "Al", "Al", "Al", "Al", "Ga"], "cell": [[12.086, 0.0, 0.0], [0.0, 2.991, 0.0], [-1.318618, 0.0, 5.717481]], "positions": [[1.849142, 0.0, 0.628923], [7.892142, 1.4955, 0.628923], [5.655771, 0.0, 1.469392], [11.698771, 1.4955, 1.469392], [9.418886, 0.0, 2.498539], [3.375886, 1.4955, 2.498539], [1.348496, 0.0, 3.218942], [7.391496, 1.4955, 3.218942], [5.111611, 0.0, 4.248088], [-0.931389, 1.4955, 4.248088], [8.91824, 0.0, 5.088558], [2.87524, 1.4955, 5.088558], [7.562714, 0.0, 1.795289], [1.519714, 1.4955, 1.795289], [3.204668, 0.0, 3.922192], [9.247668, 1.4955, 3.922192], [10.727943, 0.0, 1.172084], [4.684943, 1.4955, 1.172084], [0.039439, 0.0, 4.545397], [6.082439, 1.4955, 4.545397]]}, "structure_after_relaxing_A": {"symbols": ["O", "O", "O", "O", "O", "O", "O", "O", "O", "O", "O", "O", "In", "Al", "In", "Al", "Al", "Al", "Al", "Ga"], "cell": [[12.086, 0.0, 0.0], [0.0, 2.991, 0.0], [-1.265939, 0.0, 5.752917]], "positions": [[1.672582, -0.0, 0.565214], [8.081251, 1.4955, 0.602016], [5.483198, -0.0, 1.419561], [11.649724, 1.4955, 1.4296], [9.646263, 0.0, 2.629446], [3.247289, 1.4955, 2.273812], [1.176002, -0.0, 3.12441], [7.605404, 1.4955, 3.456544], [5.272762, 0.0, 4.269869], [-0.822863, 1.4955, 4.317723], [9.150696, 0.0, 5.178617], [2.80215, 1.4955, 5.22013], [7.57491, 0.0, 1.937122], [1.375554, 1.4955, 1.697661], [3.199449, -0.0, 3.838274], [9.459045, 1.4955, 4.037632], [10.758209, 0.0, 1.186619], [4.577634, 1.4955, 1.115994], [0.054295, -0.0, 4.562649], [6.237051, 1.4955, 4.666276]]}}], "superlattice": {"thicknesses_A": {"β-Al₁.₂₅In₀.₅Ga₀.₂₅O₃": 14.4, "β-Al₁.₅Ga₀.₅O₃": 13.6}, "atoms_held": [1, 4, 7, 10, 13, 16, 19, 21, 23, 25, 26, 28, 31, 34, 37, 39, 41, 44, 46, 48, 51, 53, 54, 56, 58, 60, 63, 66, 69, 72, 75, 78, 80, 82, 85, 88, 91, 93, 95, 98], "structure_before_relaxing_A": {"symbols": ["O", "O", "O", "O", "O", "O", "O", "O", "O", "O", "O", "O", "O", "O", "O", "O", "O", "O", "O", "O", "O", "O", "O", "O", "O", "O", "O", "O", "O", "O", "In", "In", "In", "Al", "Al", "Al", "In", "In", "Al", "Al", "Al", "Al", "Al", "Al", "Al", "Al", "Al", "Al", "Ga", "Ga", "O", "O", "O", "O", "O", "O", "O", "O", "O", "O", "O", "O", "O", "O", "O", "O", "O", "O", "O", "O", "O", "O", "O", "O", "O", "O", "O", "O", "O", "O", "Al", "Al", "Al", "Al", "Al", "Al", "Al", "Al", "Al", "Al", "Al", "Al", "Ga", "Ga", "Al", "Al", "Al", "Ga", "Ga", "Ga"], "cell": [[12.086, 0.0, 0.0], [0.0, 2.991, 0.0], [5.418453, 0.0, 28.011178]], "positions": [[1.672582, 0.0, 0.565214], [12.492643, 0.0, 6.318131], [11.226704, 0.0, 12.071048], [8.081251, 1.4955, 0.602016], [6.815312, 1.4955, 6.354933], [5.549373, 1.4955, 12.10785], [5.483198, 0.0, 1.419561], [4.217259, 0.0, 7.172478], [2.95132, 0.0, 12.925395], [11.649724, 1.4955, 1.4296], [10.383785, 1.4955, 7.182517], [9.117846, 1.4955, 12.935434], [9.646263, 0.0, 2.629446], [8.380324, 0.0, 8.382363], [7.114385, 0.0, 14.13528], [3.247289, 1.4955, 2.273812], [1.98135, 1.4955, 8.026729], [12.801411, 1.4955, 13.779646], [1.176002, 0.0, 3.12441], [11.996063, 0.0, 8.877327], [7.605404, 1.4955, 3.456544], [6.339465, 1.4955, 9.209461], [5.272762, 0.0, 4.269869], [4.006823, 0.0, 10.022786], [11.263137, 1.4955, 4.317723], [9.997198, 1.4955, 10.07064], [9.150696, 0.0, 5.178617], [7.884757, 0.0, 10.931534], [2.80215, 1.4955, 5.22013], [13.622211, 1.4955, 10.973047], [7.57491, 0.0, 1.937122], [6.308971, 0.0, 7.690039], [5.043032, 0.0, 13.442956], [1.375554, 1.4955, 1.697661], [12.195615, 1.4955, 7.450578], [10.929676, 1.4955, 13.203495], [3.199449, 0.0, 3.838274], [1.93351, 0.0, 9.591191], [9.459045, 1.4955, 4.037632], [8.193106, 1.4955, 9.790549], [10.758209, 0.0, 1.186619], [9.49227, 0.0, 6.939536], [8.226331, 0.0, 12.692453], [4.577634, 1.4955, 1.115994], [3.311695, 1.4955, 6.868911], [14.131756, 1.4955, 12.621828], [12.140295, 0.0, 4.562649], [10.874356, 0.0, 10.315566], [6.237051, 1.4955, 4.666276], [4.971112, 1.4955, 10.419193], [9.940298, 0.0, 17.701706], [8.539218, 0.0, 23.15326], [4.001238, 1.4955, 17.734445], [14.686158, 1.4955, 23.185999], [13.938933, 0.0, 18.542266], [12.537853, 0.0, 23.993819], [7.790446, 1.4955, 18.515121], [6.389366, 1.4955, 23.966674], [5.547827, 0.0, 19.463015], [16.232747, 0.0, 24.91457], [11.483912, 1.4955, 19.47263], [10.082832, 1.4955, 24.924185], [10.893398, 0.0, 14.753124], [9.492318, 0.0, 20.204678], [8.091238, 0.0, 25.656231], [4.957314, 1.4955, 14.743508], [15.642234, 1.4955, 20.195062], [14.241154, 1.4955, 25.646616], [14.588293, 0.0, 15.673874], [13.187213, 0.0, 21.125428], [11.786132, 0.0, 26.576982], [8.650779, 1.4955, 15.701018], [7.2497, 1.4955, 21.152572], [5.848619, 1.4955, 26.604126], [6.500928, 0.0, 16.514434], [5.099848, 0.0, 21.965988], [15.784768, 0.0, 27.417541], [12.439988, 1.4955, 16.481693], [11.038908, 1.4955, 21.933248], [9.637828, 1.4955, 27.384802], [3.709076, 0.0, 18.844257], [14.393996, 0.0, 24.295812], [9.650432, 1.4955, 18.818544], [8.249352, 1.4955, 24.270097], [12.73215, 0.0, 15.371881], [11.33107, 0.0, 20.823436], [9.929989, 0.0, 26.27499], [6.790794, 1.4955, 15.397595], [5.389714, 1.4955, 20.84915], [16.074634, 1.4955, 26.300703], [6.87553, 0.0, 18.234843], [5.474451, 0.0, 23.686398], [12.904998, 1.4955, 18.24726], [11.503918, 1.4955, 23.698814], [9.565695, 0.0, 15.981296], [8.164615, 0.0, 21.43285], [6.763534, 0.0, 26.884403], [3.536228, 1.4955, 15.96888], [14.221148, 1.4955, 21.420433], [12.820068, 1.4955, 26.871987]]}, "structure_after_relaxing_A": {"symbols": ["O", "O", "O", "O", "O", "O", "O", "O", "O", "O", "O", "O", "O", "O", "O", "O", "O", "O", "O", "O", "O", "O", "O", "O", "O", "O", "O", "O", "O", "O", "In", "In", "In", "Al", "Al", "Al", "In", "In", "Al", "Al", "Al", "Al", "Al", "Al", "Al", "Al", "Al", "Al", "Ga", "Ga", "O", "O", "O", "O", "O", "O", "O", "O", "O", "O", "O", "O", "O", "O", "O", "O", "O", "O", "O", "O", "O", "O", "O", "O", "O", "O", "O", "O", "O", "O", "Al", "Al", "Al", "Al", "Al", "Al", "Al", "Al", "Al", "Al", "Al", "Al", "Ga", "Ga", "Al", "Al", "Al", "Ga", "Ga", "Ga"], "cell": [[12.086, 0.0, 0.0], [0.0, 2.991, 0.0], [5.418453, 0.0, 28.011178]], "positions": [[1.693572, -0.0, 0.621571], [12.492643, 0.0, 6.318131], [11.259908, 0.0, 12.093412], [7.999823, 1.4955, 0.510615], [6.815312, 1.4955, 6.354933], [5.54354, 1.4955, 12.088883], [5.449778, -0.0, 1.44882], [4.217259, 0.0, 7.172478], [2.889481, -0.0, 12.854421], [11.66132, 1.4955, 1.445646], [10.383785, 1.4955, 7.182517], [9.147966, 1.4955, 12.960038], [9.628393, -0.0, 2.616491], [8.380324, 0.0, 8.382363], [7.056095, -0.0, 14.058494], [3.25009, 1.4955, 2.270318], [1.98135, 1.4955, 8.026729], [12.808449, 1.4955, 13.918534], [1.183314, -0.0, 3.142285], [11.996063, 0.0, 8.877327], [7.592082, 1.4955, 3.427713], [6.339465, 1.4955, 9.209461], [5.269568, -0.0, 4.301279], [4.006823, 0.0, 10.022786], [11.256367, 1.4955, 4.30726], [9.997198, 1.4955, 10.07064], [9.150696, 0.0, 5.178617], [7.896039, 0.0, 10.930548], [2.80215, 1.4955, 5.22013], [13.556409, 1.4955, 10.970088], [7.562809, 0.0, 1.873707], [6.308971, 0.0, 7.690039], [4.95788, -0.0, 13.38812], [1.383831, 1.4955, 1.751489], [12.195615, 1.4955, 7.450578], [10.979851, 1.4955, 13.234587], [3.220927, 0.0, 3.83838], [1.93351, 0.0, 9.591191], [9.43908, 1.4955, 4.030745], [8.193106, 1.4955, 9.790549], [10.765376, -0.0, 1.214137], [9.49227, 0.0, 6.939536], [8.239523, 0.0, 12.676868], [4.576698, 1.4955, 1.08549], [3.311695, 1.4955, 6.868911], [14.049695, 1.4955, 12.638142], [12.140295, 0.0, 4.562649], [10.888253, 0.0, 10.32265], [6.237051, 1.4955, 4.666276], [4.965687, 1.4955, 10.406596], [9.959481, 0.0, 17.69816], [8.539218, 0.0, 23.15326], [3.9747, 1.4955, 17.744549], [14.686158, 1.4955, 23.185999], [13.938933, 0.0, 18.542266], [12.540948, -0.0, 24.006726], [7.790446, 1.4955, 18.515121], [6.39056, 1.4955, 23.961004], [5.547827, 0.0, 19.463015], [16.240074, -0.0, 24.929652], [11.483912, 1.4955, 19.47263], [10.078758, 1.4955, 24.923154], [10.859738, 0.0, 14.668495], [9.492318, 0.0, 20.204678], [8.083109, -0.0, 25.663447], [4.925258, 1.4955, 14.909328], [15.642234, 1.4955, 20.195062], [14.255772, 1.4955, 25.640911], [14.542855, 0.0, 15.590921], [13.187213, 0.0, 21.125428], [11.762882, -0.0, 26.586633], [8.70094, 1.4955, 15.710474], [7.2497, 1.4955, 21.152572], [5.854945, 1.4955, 26.611831], [6.54974, 0.0, 16.525151], [5.099848, 0.0, 21.965988], [15.814671, -0.0, 27.474107], [12.432011, 1.4955, 16.432033], [11.038908, 1.4955, 21.933248], [9.627726, 1.4955, 27.393984], [3.709076, 0.0, 18.844257], [14.416154, 0.0, 24.299297], [9.650432, 1.4955, 18.818544], [8.24292, 1.4955, 24.272015], [12.669144, -0.0, 15.28219], [11.33107, 0.0, 20.823436], [9.908791, -0.0, 26.27347], [6.865172, 1.4955, 15.417084], [5.389714, 1.4955, 20.84915], [16.081261, 1.4955, 26.352765], [6.885346, 0.0, 18.24137], [5.474451, 0.0, 23.686398], [12.88795, 1.4955, 18.22008], [11.503918, 1.4955, 23.698814], [9.595923, 0.0, 15.964345], [8.164615, 0.0, 21.43285], [6.756121, -0.0, 26.908086], [3.434965, 1.4955, 16.019779], [14.221148, 1.4955, 21.420433], [12.810256, 1.4955, 26.813142]]}}, "run_times": ["r²SCAN relaxation of a strained layer in the DFT code (20 atoms): 17 s on 16 vCPUs (AMD EPYC).", "r²SCAN bands and permittivity of a strained layer in the DFT code (20 atoms): 192 s on 16 vCPUs (AMD EPYC).", "r²SCAN, HSE06, dielectric-dependent hybrid and spin–orbit levels of a strained layer in the DFT code (20 atoms): 55 s on 16 vCPUs (AMD EPYC).", "r²SCAN relaxation of a strained layer in the DFT code (20 atoms): 28 s on 16 vCPUs (AMD EPYC).", "r²SCAN bands and permittivity of a strained layer in the DFT code (20 atoms): 60 s on 16 vCPUs (AMD EPYC).", "r²SCAN, HSE06, dielectric-dependent hybrid and spin–orbit levels of a strained layer in the DFT code (20 atoms): 61 s on 16 vCPUs (AMD EPYC).", "r²SCAN relaxation of the superlattice (100 atoms): 56 s on 16 vCPUs (AMD EPYC)."]}